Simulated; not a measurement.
{"material": "amorphous Ge₂₁In₅Se₇₄", "family": "selector and phase-change alloys", "design": {"base": "Se", "second": "Ge", "second_percent": 21, "third": "In", "third_percent": 5, "fourth": null, "fourth_percent": 0}, "nominal_atomic_percent": {"Ge": 21.0, "In": 5.0, "Se": 74.0}, "method": "One cell of this glass, which learned potentials quenched from the melt and DFT then relaxed. One cell's values scatter about the glass's. The melts were cooled under a load, which was chosen to bring six trial glasses near their measured densities. So fast a quench leaves more disorder than a real glass has, and the composition may really crystallise or unmix. VASP then calculated the cells in r²SCAN+rVV10 at one k-point, without spin. A cell counts as relaxed if no force is over 0.15 eV/Å. A learned potential proposes how the ions follow a strain or a field, and directions in which it slides are pinned. That can leave one cell's modulus a fifth too high. The moduli are Voigt's averages, an upper bound. Neighbours are counted within 0.4 Å of the sum of their covalent radii but not across four-membered rings, and their means are over the atoms. The mean bond length averages each kind of bond's median. The formation energy is from the elements' crystals and molecules, whose runs had their own cutoff and k-meshes, with no correction. The electrons' responses are plain r²SCAN's. The spectrum is of independent electrons on a finer mesh, with the empty bands raised by HSE06's shift. Tauc's line is fitted where α is 100,000 to 400,000 per cm. The index is at 1550 nm, from that spectrum alone. The index leaves out the defects' absorption, below the Tauc gap or under 0.25 eV in r²SCAN. A nearly gapless cell's index can be a fifth from the others'.", "check_against_measurements": {"summary": "Against measurements on chalcogenide films and glasses, this method's mean error, and its root-mean-square error in a change, were: density 3% low and 4% (32 cases, and 1 with no value); Young's modulus 14% low and 20% (32 cases); index 7% high and 11% (18 cases); dielectric constant κ 4% high and 24% (8 cases, and 2 with no value); Tauc gap 22% low and 29% (27 cases). Over amorphous materials of all sorts, they were 1% high and 2% for 50 bond lengths, and 1% high and 13% for 53 coordination numbers. Between like materials the Tauc gap did no better than predicting no change. There were too few cases to judge dielectric constant κ. No formation energy or thermal conductivity was compared.", "properties": {"density": {"bar": "met", "least_change_taken_as_resolved": "10%"}, "Young's modulus": {"bar": "missed, with an error in a change of 20%, against a bar of 13% and 44% for predicting no change", "least_change_taken_as_resolved": "22%"}, "refractive index": {"bar": "missed, with an error in a change of 11%, against a bar of 3.5% and 22% for predicting no change", "least_change_taken_as_resolved": "13%"}, "mean bond length": {"bar": "missed, with an error in a change of 2.7% among films, against a bar of 2% and 22% for predicting no change", "least_change_taken_as_resolved": "4%"}, "mean coordination number": {"bar": "missed, with an error in a change of 13% (15% among films), against a bar of 10% and 69% for predicting no change", "least_change_taken_as_resolved": "17%"}}, "failed": {"Tauc gap, between like materials": "an error in a change of 29%, against a bar of 9% and 24% for predicting no change"}}, "atoms_in_the_cell": {"Ge": 21, "In": 4, "Se": 73}, "density_g_per_cm3": 4.331, "youngs_modulus_gpa": 16.277, "mean_coordination": 2.571, "mean_bond_length_angstrom": 2.411, "formation_energy_ev_per_atom": -0.161, "refractive_index": 2.632, "tauc_gap_ev": 1.416, "bulk_modulus_gpa": 11.514, "shear_modulus_gpa": 6.437, "electronic_dielectric_constant": 6.71, "hse06_gap_between_levels_at_gamma_ev": 1.285, "failures": [], "structure_from_the_learned_potential": {"cubic_cell_side_angstrom": 14.505, "positions_angstrom": {"Ge": [[2.101, 3.784, 12.653], [1.774, 8.326, 5.959], [8.57, 7.611, 4.199], [10.452, 12.804, 8.067], [0.318, 4.22, 3.22], [9.979, 3.354, 8.561], [5.102, 5.391, 11.425], [13.108, 4.474, 0.679], [10.308, 14.147, 4.469], [8.327, 13.234, 0.517], [13.208, 12.184, 10.258], [11.255, 12.9, 13.141], [5.538, 8.611, 12.461], [0.329, 10.017, 3.239], [2.172, 11.974, 11.427], [2.963, 1.356, 14.317], [1.51, 10.336, 14.074], [9.821, 5.233, 10.898], [5.062, 14.165, 1.713], [6.709, 1.696, 7.807], [2.801, 4.787, 5.816]], "In": [[7.452, 2.222, 2.316], [1.946, 12.092, 5.782], [8.058, 11.116, 5.912], [11.107, 1.397, 0.69]], "Se": [[6.677, 0.48, 5.709], [4.484, 8.575, 10.319], [13.47, 6.022, 2.436], [0.215, 12.275, 3.835], [1.785, 12.65, 13.658], [9.368, 13.22, 11.665], [8.565, 1.44, 4.693], [14.268, 7.005, 12.509], [8.692, 1.425, 9.072], [12.961, 7.186, 10.599], [11.42, 3.533, 10.437], [3.361, 9.353, 0.693], [10.769, 7.385, 11.402], [1.736, 1.158, 5.011], [10.195, 8.378, 2.572], [5.22, 14.166, 10.663], [1.765, 0.421, 1.65], [8.141, 12.541, 8.1], [1.954, 10.108, 7.469], [4.467, 3.105, 5.91], [5.611, 10.364, 5.47], [4.996, 10.405, 13.915], [5.934, 6.831, 9.711], [10.918, 4.009, 0.176], [6.542, 3.514, 11.52], [7.897, 8.739, 11.991], [6.222, 3.979, 7.285], [6.356, 7.699, 3.243], [7.489, 4.632, 1.437], [14.24, 4.677, 12.932], [13.165, 9.171, 4.766], [9.022, 8.686, 6.204], [3.452, 3.705, 0.07], [6.049, 5.389, 3.179], [2.554, 4.849, 3.435], [9.711, 11.949, 4.019], [7.537, 12.389, 12.978], [0.776, 13.323, 10.055], [11.621, 13.95, 9.851], [1.534, 9.674, 11.736], [3.419, 6.818, 6.829], [2.904, 4.805, 10.687], [8.878, 5.293, 4.712], [12.634, 11.136, 12.315], [11.187, 3.305, 6.468], [8.772, 5.381, 8.751], [14.138, 7.246, 5.701], [1.563, 14.431, 6.995], [10.484, 12.297, 0.824], [11.512, 14.266, 6.5], [2.387, 8.928, 3.746], [4.654, 1.118, 8.92], [9.459, 7.502, 0.558], [10.983, 5.522, 5.845], [14.336, 2.629, 1.523], [4.335, 12.024, 10.321], [10.982, 10.526, 8.31], [11.833, 0.867, 3.151], [1.584, 1.505, 12.368], [4.453, 12.319, 4.862], [8.514, 1.107, 0.158], [13.31, 10.706, 8.42], [4.919, 0.09, 13.891], [4.974, 6.547, 13.492], [3.099, 13.076, 2.476], [6.897, 12.777, 2.329], [14.409, 2.722, 5.288], [14.15, 9.687, 0.928], [4.979, 1.749, 2.768], [8.267, 4.627, 12.643], [12.56, 0.34, 13.351], [8.745, 9.565, 13.979], [0.706, 4.22, 6.9]]}}, "structure_relaxed_by_dft": {"cubic_cell_side_angstrom": 14.376, "positions_angstrom": {"Ge": [[2.017, 3.855, 12.558], [1.837, 8.165, 6.048], [8.59, 7.494, 3.962], [10.333, 12.615, 7.994], [0.304, 4.107, 3.168], [9.82, 3.217, 8.488], [4.963, 5.406, 11.286], [12.877, 4.521, 0.717], [10.257, 14.05, 4.442], [8.239, 13.16, 0.515], [13.129, 12.009, 10.187], [11.159, 12.77, 13.014], [5.499, 8.588, 12.357], [0.307, 9.807, 3.32], [2.175, 11.821, 11.456], [2.886, 1.393, 14.204], [1.527, 10.174, 14.113], [9.617, 5.15, 10.798], [5.027, 14.181, 1.757], [6.584, 1.581, 7.689], [2.788, 4.636, 5.806]], "In": [[7.529, 2.302, 2.262], [1.862, 11.922, 5.85], [7.973, 10.878, 5.84], [11.06, 1.399, 0.652]], "Se": [[6.698, 0.36, 5.584], [4.481, 8.616, 10.181], [13.301, 5.954, 2.562], [0.162, 12.076, 3.848], [1.708, 12.499, 13.682], [9.28, 13.142, 11.555], [8.547, 1.483, 4.661], [14.009, 7.069, 12.346], [8.482, 1.317, 9.072], [12.762, 7.11, 10.397], [11.213, 3.432, 10.421], [3.444, 9.299, 0.853], [10.581, 7.321, 11.225], [1.53, 0.945, 4.812], [10.074, 8.728, 2.505], [4.806, 14.289, 10.6], [1.663, 0.477, 1.639], [8.021, 12.264, 8.066], [2.061, 9.954, 7.559], [4.453, 2.953, 5.79], [5.523, 10.221, 5.265], [5.004, 10.365, 13.864], [5.88, 6.808, 9.582], [10.725, 4.018, 0.075], [6.334, 3.471, 11.402], [7.823, 8.715, 11.782], [6.203, 3.881, 7.15], [6.367, 7.665, 2.992], [7.748, 4.791, 1.561], [14.02, 4.751, 12.839], [13.069, 8.985, 4.911], [8.876, 8.405, 6.094], [3.408, 3.738, 0.079], [5.82, 5.414, 2.821], [2.525, 4.769, 3.429], [9.654, 11.846, 4.003], [7.411, 12.342, 12.858], [0.838, 13.164, 10.019], [11.523, 13.765, 9.779], [1.572, 9.517, 11.772], [3.501, 6.628, 6.834], [2.724, 4.906, 10.574], [9.464, 5.244, 3.984], [12.496, 10.955, 12.215], [11.109, 3.206, 6.46], [8.625, 5.262, 8.624], [14.087, 7.064, 5.805], [1.302, 14.281, 6.948], [10.398, 12.222, 0.84], [11.408, 14.146, 6.499], [2.419, 8.849, 3.84], [4.425, 0.842, 8.462], [9.93, 7.728, 0.409], [11.028, 5.452, 5.869], [14.188, 2.641, 1.358], [4.391, 11.97, 10.489], [10.939, 10.346, 8.151], [11.794, 0.899, 3.121], [1.517, 1.579, 12.24], [4.423, 12.291, 5.044], [8.468, 1.145, 0.066], [13.261, 10.576, 8.306], [4.822, 0.086, 13.771], [4.891, 6.524, 13.377], [3.13, 13.186, 2.796], [6.838, 12.764, 2.371], [14.189, 2.635, 5.212], [14.015, 9.434, 1.016], [5.015, 1.991, 2.627], [8.037, 4.602, 12.531], [12.535, 0.3, 13.213], [8.786, 9.595, 13.709], [0.719, 4.028, 6.895]]}}, "run_times": ["melt and quench on a learned NEP in LAMMPS, and an anneal on PET-MAD-S 1.6, 6 runs (98 to 102 atoms): 966 to 1,150 s each on 4 vCPUs (AMD EPYC).", "r²SCAN+rVV10 relaxation in VASP, 6 runs (98 to 102 atoms): 668 to 2,832 s each on 16 vCPUs (AMD EPYC).", "r²SCAN response to a field in VASP, with no result, 3 runs: 81 to 267 s each on 16 vCPUs (AMD EPYC, Intel Xeon).", "r²SCAN+rVV10 elastic constants in VASP, 6 runs (98 to 102 atoms): 741 to 2,376 s each on 16 vCPUs (AMD EPYC, Intel Xeon).", "HSE06 levels in VASP, 4 runs (98 to 102 atoms): 224 to 280 s each on 16 vCPUs (AMD EPYC).", "r²SCAN optical spectrum in VASP, 4 runs (98 to 102 atoms): 642 to 1,061 s each on 16 vCPUs (AMD EPYC).", "r²SCAN response to a field in VASP (98 atoms): 1,925 s on 16 vCPUs (AMD EPYC).", "r²SCAN+rVV10 force constants in VASP (98 atoms): 491 s on 16 vCPUs (AMD EPYC)."]}